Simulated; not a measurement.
{"formula": "RbAgPaTe3", "space_group": "P2_1/m", "property": "refractive index and optical absorption", "method": {"name": "r²SCAN+rVV10 by independent particles, moved to HSE06's gap, without excitons, local fields, phonons or spin–orbit coupling", "program": "dft", "known_error": "We have no test on magnets, and in our tests on 54 other crystals with direct gaps over 1.2 eV, it missed the refractive index measured below the gap by 3% on average."}, "notes": ["Spin–orbit coupling, which is left out, splits a partly filled f shell, and may change the gap and this spectrum markedly.", "The onsets share the error of HSE06's gap. We have no test on such magnets, and in our tests on four magnetic dioxides of actinides HSE06 missed the measured gap by 0.3 eV on average.", "The remaining notes are on the crystal's structure and ground state.", "Few compounds of Pa have been made, so a missing competing phase is likelier than usual.", "A partly filled 5f shell has several states in r²SCAN, and a calculation can end in one that is up to 0.1 eV per atom above the lowest, with another gap and another ranking of the magnetic orders.", "With moments on an open 5f shell, the gap in r²SCAN+rVV10 was typically one to two thirds of HSE06's in our tests, both without spin–orbit coupling, which may narrow them.", "With spin–orbit coupling a gap in r²SCAN+rVV10 is usually too narrow, so it needn't be nearer the real one than the gap without.", "r²SCAN+rVV10 can choose the wrong magnetic order, or give one to a crystal that really has none."], "caution": "Some of these results are doubtful; see the notes after them.", "values": {"refractive_index_at_long_wavelengths": 2.57, "electronic_permittivity": 6.62, "refractive_index_at_589_nm": 2.84, "refractive_index_at_589_nm_by_polarisation": {"at 29° from a": 2.62, "at 9° from b": 2.9, "at 48° from c": 2.99}, "birefringence_at_long_wavelengths": 0.231, "birefringence_at_589_nm": 0.369, "abbe_number": null, "onset_of_direct_absorption_at_1_per_μm_eV": 1.51, "onset_above_band_gap_eV": 0.08, "onset_of_direct_absorption_at_10_per_μm_eV": 2.88, "direct_absorption_at_589_nm_per_μm": 1.4, "efficiency_of_an_ideal_solar_cell_0.5_μm_thick_by_direct_absorption_percent": 24.5}, "structure": {"cell": {"a": 9.603, "b": 4.515, "c": 10.45, "beta": 108.61}, "sites": [["Rb", "2e", 0.2854, 0.25, 0.2428], ["Ag", "2e", 0.4198, 0.25, 0.9107], ["Pa", "2e", 0.8119, 0.25, 0.3387], ["Te", "2e", 0.3947, 0.25, 0.6316], ["Te", "2e", 0.7368, 0.25, 0.0365], ["Te", "2e", 0.9595, 0.25, 0.6547]], "relaxed_in": "r²SCAN+rVV10", "starting_structure": "a calculated one, made by putting other elements into a structure from the Materials Project or the Crystallography Open Database and relaxing it with the learned potential PET-OMat"}, "ground_state": {"method": "r²SCAN+rVV10", "program": "dft", "energy_above_hull_meV_per_atom": 30, "magnetic_order": "antiferromagnetic"}, "notes_on_the_results": {"notes": ["Every transition is moved up by 0.73 eV, which makes the least direct gap 1.45 eV, as in HSE06. The band gap in HSE06 is 1.43 eV, and without phonons nothing is absorbed between the two.", "The transition across r²SCAN+rVV10's least direct gap is forbidden or nearly so: its Kane energy 2|p|²/m is under 0.01 eV. The first transition at that point whose mean Kane energy is 1 eV or more lies 1.86 eV higher.", "Some polarisation reaches 1 per μm at 1.47 eV, and at 2.50 eV all of them do, a spread of 1.03 eV. The first polarisation lies at 52° from c and the last at 34° from c, 80° apart. In between, the strongest absorption falls back to 1.7 per μm, at 1.58 eV.", "Up to 8 eV, the mean ε₂, smoothed by 0.1 eV, has peaks of 8.2 at 3.7 eV and 7.6 at 6.2 eV.", "Light of 589 nm lies above the direct gap, so the index there is the real part of a complex one, which we haven't tested and which can change fast with the wavelength. The mean index rises by 0.3286 from 656 to 486 nm, for an Abbe number of 5.6, which doesn't count, since the crystal absorbs at or near those wavelengths.", "Sunlight (AM1.5G) offers 31.6 mA/cm² above the band gap of 1.43 eV, of which a film 500 nm thick on a mirror, with no reflection at its front, absorbs 23.6. With only the radiative loss of a perfect absorber with that gap, a film's efficiency would be 24.5%. That is as uncertain as the absorption near the edge.", "The shift exceeds the gap that it corrects, so the strength of the absorption near the edge is uncertain. Where that absorption is strong, the index is uncertain too, even at long wavelengths. In a magnet one shift for all transitions is crude, and those within an ion's own shell, which colour many such crystals, are missing. With Pa, spin–orbit coupling could lower the edge by anything from almost nothing to about 1.2 eV, and no value from this spectrum is corrected for that. If p, d or f levels of Pa and Te form a band edge, spin–orbit coupling mixes them, which can brighten a weak or forbidden transition, though not one that parity forbids, and can shrink the spread between polarisations. r²SCAN+rVV10 misplaces the f levels of Pa, so the transitions from or to them are unreliable.", "The remaining notes are on the crystal's structure and ground state.", "The crystal's relaxation moved far from the starting structure.", "The crystal lies 30 meV per atom above another structure of this formula, one from OQMD in space group Cmcm.", "The ground state's moments on protactinium are the spins alone, without the orbital moments that spin–orbit coupling brings. The real moments on protactinium, and their order, may be quite different, or they may vanish.", "The ground state's band edges weren't searched for again with spin–orbit coupling, so its gap with that may be too wide."]}, "run_times": {"this_property": ["HSE06 single point with band energies, 2 runs (24 atoms, 8 k-points, bands at 4 k-points, spin-polarised): 29 to 46 min each on 32 vCPUs (Intel Xeon).", "PBEsol+U single point, 2 runs (24 atoms, 4 k-points, spin-polarised): 38 s to 14 min each on 4 vCPUs (Intel Xeon).", "PBEsol+U search for the lowest filling of the orbitals (24 atoms, 4 k-points, spin-polarised, light settings): 7.5 min on 4 vCPUs (Intel Xeon).", "r²SCAN+rVV10 single point with independent-particle optics, 2 runs (24 atoms, 48 k-points, spin-polarised): 29 min (1 k-point for the optics, 89 empty bands) and 89 min (193 empty bands, k·p interpolation between the k-points) on 32 vCPUs (Intel Xeon).", "Together these used 104 vCPU-hours."]}}